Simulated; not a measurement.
{"series": "Responses to fields and strains: Fluorite oxides with 2 Ba on cation sites and 4 Ta on cation sites, in a cell of 32 formula units, stress-free", "what_changes": "the host", "about": "These values are gathered from the members' own records, and the series may have further members that aren't given here. A pair of members is compared in the methods that have both. The methods disagree on it if two put it in opposite orders, each by more than any stated margin, and it's otherwise too close to tell if one is within that margin. Signs are counted likewise. A percentage is null where the mean size is within the margin. Agreement between methods doesn't show that they're right.", "quantities": [{"quantity": "the polar phase's mean static permittivity", "methods_and_checks": ["DFT, for one domain at 0 K, from structures that the learned potential PET-MAD proposed. Each functional has its own relaxations. Against measurements, the static permittivity of stress-free cells in r²SCAN+rVV10 had errors of −31 to +145% (8 values) in HfO2 and its alloys and −11 to +27% (6 values) in ZrO2 and its alloys."], "members": [{"member": "Hf0.5Zr0.5O2", "r²SCAN+rVV10": 25.4, "r²SCAN": 26.8, "PBEsol": 26.9, "LDA": 24.8, "HSE06": 26.6}, {"member": "HfO2", "r²SCAN+rVV10": 23.8, "r²SCAN": 25.2, "PBEsol": 25.3, "LDA": 23.4, "HSE06": 24.8}, {"member": "ZrO2", "r²SCAN+rVV10": 27.4, "r²SCAN": 29.2, "PBEsol": 28.8, "LDA": 26.4, "HSE06": 28.9}], "agreement": {"margin": 0.3, "all methods": {"on_each_member's_sign": {"agree": 3, "disagree": 0}, "on_each_pair's_order": {"agree": 3, "disagree": 0}}, "r²SCAN against r²SCAN+rVV10": {"on_each_member's_sign": {"agree": 3, "disagree": 0}, "on_each_pair's_order": {"agree": 3, "disagree": 0}, "mean_difference": 1.53, "mean_absolute_difference_as_percent_of_the_mean_size": 6.0, "mean_absolute_difference_in_changes_between_members_as_percent_of_their_mean_size": 11.1}, "PBEsol against r²SCAN+rVV10": {"on_each_member's_sign": {"agree": 3, "disagree": 0}, "on_each_pair's_order": {"agree": 3, "disagree": 0}, "mean_difference": 1.47, "mean_absolute_difference_as_percent_of_the_mean_size": 5.7, "mean_absolute_difference_in_changes_between_members_as_percent_of_their_mean_size": 2.8}, "LDA against r²SCAN+rVV10": {"on_each_member's_sign": {"agree": 3, "disagree": 0}, "on_each_pair's_order": {"agree": 3, "disagree": 0}, "mean_difference": -0.667, "mean_absolute_difference_as_percent_of_the_mean_size": 2.6, "mean_absolute_difference_in_changes_between_members_as_percent_of_their_mean_size": 16.7}, "HSE06 against r²SCAN+rVV10": {"on_each_member's_sign": {"agree": 3, "disagree": 0}, "on_each_pair's_order": {"agree": 3, "disagree": 0}, "mean_difference": 1.23, "mean_absolute_difference_as_percent_of_the_mean_size": 4.8, "mean_absolute_difference_in_changes_between_members_as_percent_of_their_mean_size": 13.9}}}, {"quantity": "the polar phase's e33, in C/m²", "methods_and_checks": ["DFT, for one domain at 0 K, from structures that the learned potential PET-MAD proposed. Each functional has its own relaxations. Signs are for an axis along the polarisation, as counted from the fluorite structure. This quantity wasn't checked against measurements in HfO2 or ZrO2."], "members": [{"member": "Hf0.5Zr0.5O2", "r²SCAN+rVV10": -1.49, "r²SCAN": -1.63, "PBEsol": -1.51, "LDA": -1.51, "HSE06": -2.05}, {"member": "HfO2", "r²SCAN+rVV10": -1.41, "r²SCAN": -1.57, "PBEsol": -1.43, "LDA": -1.41, "HSE06": -1.86}, {"member": "ZrO2", "r²SCAN+rVV10": -1.62, "r²SCAN": -1.86, "PBEsol": -1.61, "LDA": -1.62, "HSE06": -2.35}], "agreement": {"margin": 0.015, "all methods": {"on_each_member's_sign": {"agree": 3, "disagree": 0}, "on_each_pair's_order": {"agree": 3, "disagree": 0}}, "r²SCAN against r²SCAN+rVV10": {"on_each_member's_sign": {"agree": 3, "disagree": 0}, "on_each_pair's_order": {"agree": 3, "disagree": 0}, "mean_difference": -0.18, "mean_absolute_difference_as_percent_of_the_mean_size": 11.9, "mean_absolute_difference_in_changes_between_members_as_percent_of_their_mean_size": 47.6}, "PBEsol against r²SCAN+rVV10": {"on_each_member's_sign": {"agree": 3, "disagree": 0}, "on_each_pair's_order": {"agree": 3, "disagree": 0}, "mean_difference": -0.01, "mean_absolute_difference_as_percent_of_the_mean_size": 1.1, "mean_absolute_difference_in_changes_between_members_as_percent_of_their_mean_size": 14.3}, "LDA against r²SCAN+rVV10": {"on_each_member's_sign": {"agree": 3, "disagree": 0}, "on_each_pair's_order": {"agree": 3, "disagree": 0}, "mean_difference": -0.00667, "mean_absolute_difference_as_percent_of_the_mean_size": 0.4, "mean_absolute_difference_in_changes_between_members_as_percent_of_their_mean_size": 9.5}, "HSE06 against r²SCAN+rVV10": {"on_each_member's_sign": {"agree": 3, "disagree": 0}, "on_each_pair's_order": {"agree": 3, "disagree": 0}, "mean_difference": -0.58, "mean_absolute_difference_as_percent_of_the_mean_size": 38.5, "mean_absolute_difference_in_changes_between_members_as_percent_of_their_mean_size": 133.3}}}, {"quantity": "the polar phase's d33 with its plane clamped, in pm/V", "methods_and_checks": ["DFT, for one domain at 0 K, from structures that the learned potential PET-MAD proposed. Each functional has its own relaxations. Signs are for an axis along the polarisation, as counted from the fluorite structure. This quantity wasn't checked against measurements in HfO2 or ZrO2."], "members": [{"member": "Hf0.5Zr0.5O2", "r²SCAN+rVV10": -4.5, "r²SCAN": -5.13, "PBEsol": -4.78, "LDA": -4.47, "HSE06": -6.8}, {"member": "HfO2", "r²SCAN+rVV10": -4.07, "r²SCAN": -4.69, "PBEsol": -4.36, "LDA": -4.02, "HSE06": -5.82}, {"member": "ZrO2", "r²SCAN+rVV10": -5.08, "r²SCAN": -6.24, "PBEsol": -5.29, "LDA": -4.97, "HSE06": -8.4}], "agreement": {"margin": 0.05, "all methods": {"on_each_member's_sign": {"agree": 3, "disagree": 0}, "on_each_pair's_order": {"agree": 3, "disagree": 0}}, "r²SCAN against r²SCAN+rVV10": {"on_each_member's_sign": {"agree": 3, "disagree": 0}, "on_each_pair's_order": {"agree": 3, "disagree": 0}, "mean_difference": -0.803, "mean_absolute_difference_as_percent_of_the_mean_size": 17.7, "mean_absolute_difference_in_changes_between_members_as_percent_of_their_mean_size": 53.5}, "PBEsol against r²SCAN+rVV10": {"on_each_member's_sign": {"agree": 3, "disagree": 0}, "on_each_pair's_order": {"agree": 3, "disagree": 0}, "mean_difference": -0.26, "mean_absolute_difference_as_percent_of_the_mean_size": 5.7, "mean_absolute_difference_in_changes_between_members_as_percent_of_their_mean_size": 7.9}, "LDA against r²SCAN+rVV10": {"on_each_member's_sign": {"agree": 3, "disagree": 0}, "on_each_pair's_order": {"agree": 3, "disagree": 0}, "mean_difference": 0.0633, "mean_absolute_difference_as_percent_of_the_mean_size": 1.4, "mean_absolute_difference_in_changes_between_members_as_percent_of_their_mean_size": 7.9}, "HSE06 against r²SCAN+rVV10": {"on_each_member's_sign": {"agree": 3, "disagree": 0}, "on_each_pair's_order": {"agree": 3, "disagree": 0}, "mean_difference": -2.46, "mean_absolute_difference_as_percent_of_the_mean_size": 54.0, "mean_absolute_difference_in_changes_between_members_as_percent_of_their_mean_size": 155.4}}}, {"quantity": "the tetragonal phase's mean static permittivity", "methods_and_checks": ["DFT, for one domain at 0 K, from structures that the learned potential PET-MAD proposed. Each functional has its own relaxations. Against measurements, the static permittivity of stress-free cells in r²SCAN+rVV10 had errors of −31 to +145% (8 values) in HfO2 and its alloys and −11 to +27% (6 values) in ZrO2 and its alloys."], "members": [{"member": "Hf0.5Zr0.5O2", "note": "No value in r²SCAN+rVV10. It distorted past our own limits for counting it as that phase."}, {"member": "HfO2", "note": "In every method the tetragonal cell has distorted with the cell's own period, and only 23 to 35% of the Hf and Zr that could have eight bonds keep them. That can halve its permittivity. The tetragonal phase's atoms moved further after its cell was relaxed, which leaves a stress of 0.3 GPa in LDA.", "r²SCAN+rVV10": 31.2, "r²SCAN": 32.8, "PBEsol": 33.6, "LDA": 35.9, "HSE06": 31.8}, {"member": "ZrO2", "note": "In every method the tetragonal cell has distorted with the cell's own period, and only 23 to 31% of the Hf and Zr that could have eight bonds keep them. That can halve its permittivity.", "r²SCAN+rVV10": 31.3, "r²SCAN": 32.5, "PBEsol": 33.3, "LDA": 31.7, "HSE06": 31.4}], "agreement": {"margin": 0.3, "all methods": {"on_each_member's_sign": {"agree": 2, "disagree": 0}, "on_each_pair's_order": {"agree": 0, "disagree": 0, "too_close_to_tell": 1}}, "r²SCAN against r²SCAN+rVV10": {"on_each_member's_sign": {"agree": 2, "disagree": 0}, "on_each_pair's_order": {"agree": 0, "disagree": 0, "too_close_to_tell": 1}, "mean_difference": 1.4, "mean_absolute_difference_as_percent_of_the_mean_size": 4.5, "mean_absolute_difference_in_changes_between_members_as_percent_of_their_mean_size": null}, "PBEsol against r²SCAN+rVV10": {"on_each_member's_sign": {"agree": 2, "disagree": 0}, "on_each_pair's_order": {"agree": 0, "disagree": 0, "too_close_to_tell": 1}, "mean_difference": 2.2, "mean_absolute_difference_as_percent_of_the_mean_size": 7.0, "mean_absolute_difference_in_changes_between_members_as_percent_of_their_mean_size": null}, "LDA against r²SCAN+rVV10": {"on_each_member's_sign": {"agree": 2, "disagree": 0}, "on_each_pair's_order": {"agree": 0, "disagree": 0, "too_close_to_tell": 1}, "mean_difference": 2.55, "mean_absolute_difference_as_percent_of_the_mean_size": 8.2, "mean_absolute_difference_in_changes_between_members_as_percent_of_their_mean_size": null}, "HSE06 against r²SCAN+rVV10": {"on_each_member's_sign": {"agree": 2, "disagree": 0}, "on_each_pair's_order": {"agree": 0, "disagree": 0, "too_close_to_tell": 1}, "mean_difference": 0.35, "mean_absolute_difference_as_percent_of_the_mean_size": 1.1, "mean_absolute_difference_in_changes_between_members_as_percent_of_their_mean_size": null}}}, {"quantity": "the monoclinic phase's mean static permittivity", "methods_and_checks": ["DFT, for one domain at 0 K, from structures that the learned potential PET-MAD proposed. Each functional has its own relaxations. Against measurements, the static permittivity of stress-free cells in r²SCAN+rVV10 had errors of −31 to +145% (8 values) in HfO2 and its alloys and −11 to +27% (6 values) in ZrO2 and its alloys."], "members": [{"member": "Hf0.5Zr0.5O2", "note": "In r²SCAN+rVV10, r²SCAN and HSE06 the monoclinic cell lies 26 to 28% of the way from the pure phase to the tetragonal phase, so its permittivity can be far from an undistorted one's.", "r²SCAN+rVV10": 21.3, "r²SCAN": 21.8, "PBEsol": 21.9, "LDA": 21.1, "HSE06": 21.1}, {"member": "HfO2", "r²SCAN+rVV10": 20.5, "r²SCAN": 21.0, "PBEsol": 20.8, "LDA": 20.1, "HSE06": 20.3}, {"member": "ZrO2", "note": "In HSE06 the monoclinic cell lies 26% of the way from the pure phase to the tetragonal phase, so its permittivity can be far from an undistorted one's.", "r²SCAN+rVV10": 22.8, "r²SCAN": 22.8, "PBEsol": 24.0, "LDA": 21.9, "HSE06": 22.2}], "agreement": {"margin": 0.2, "all methods": {"on_each_member's_sign": {"agree": 3, "disagree": 0}, "on_each_pair's_order": {"agree": 3, "disagree": 0}}, "r²SCAN against r²SCAN+rVV10": {"on_each_member's_sign": {"agree": 3, "disagree": 0}, "on_each_pair's_order": {"agree": 3, "disagree": 0}, "mean_difference": 0.333, "mean_absolute_difference_as_percent_of_the_mean_size": 1.5, "mean_absolute_difference_in_changes_between_members_as_percent_of_their_mean_size": 21.7}, "PBEsol against r²SCAN+rVV10": {"on_each_member's_sign": {"agree": 3, "disagree": 0}, "on_each_pair's_order": {"agree": 3, "disagree": 0}, "mean_difference": 0.7, "mean_absolute_difference_as_percent_of_the_mean_size": 3.3, "mean_absolute_difference_in_changes_between_members_as_percent_of_their_mean_size": 39.1}, "LDA against r²SCAN+rVV10": {"on_each_member's_sign": {"agree": 3, "disagree": 0}, "on_each_pair's_order": {"agree": 3, "disagree": 0}, "mean_difference": -0.5, "mean_absolute_difference_as_percent_of_the_mean_size": 2.3, "mean_absolute_difference_in_changes_between_members_as_percent_of_their_mean_size": 30.4}, "HSE06 against r²SCAN+rVV10": {"on_each_member's_sign": {"agree": 3, "disagree": 0}, "on_each_pair's_order": {"agree": 3, "disagree": 0}, "mean_difference": -0.333, "mean_absolute_difference_as_percent_of_the_mean_size": 1.5, "mean_absolute_difference_in_changes_between_members_as_percent_of_their_mean_size": 17.4}}}]}